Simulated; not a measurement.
{"formula": "LaVO4", "space_group": "I4_1/a", "property": "refractive index and optical absorption", "method": {"name": "r²SCAN by independent particles, moved to HSE06's gap, without excitons, local fields, phonons or spin–orbit coupling", "program": "dft", "known_error": "In our tests on 54 crystals with direct gaps over 1.2 eV, it missed the refractive index measured below the gap by 3% on average, while Abbe numbers were about a quarter too high, and absorption near the edge was often only half the measured."}, "notes": ["r²SCAN misplaces the f levels of La, so the transitions from or to them are unreliable.", "The onsets share the error of HSE06's gap. In our tests on 35 oxides of early transition metals to which it gave over 4 eV, HSE06's gap was always wider than the measured one, mostly an edge of absorption, by 1.0 eV on average.", "The remaining notes are on the crystal's structure and ground state.", "In our tests on thirteen oxides of pentavalent V, the gap in r²SCAN was from 13% narrower than the measured one to 30% wider, and more often wider."], "caution": "The crystal's structure or ground state is in some doubt; see the notes after the results.", "structure": {"origin_choice": 2, "cell": {"a": 5.199, "c": 11.951}, "sites": [["La", "4a", 0, 0.25, 0.125], ["V", "4b", 0, 0.25, 0.625], ["O", "16f", 0.1269, 0.0022, 0.7025]], "relaxed_in": "r²SCAN", "starting_structure": "a guess, made by putting other elements into a known structure and scaling its cell"}, "values": {"refractive_index_at_long_wavelengths": 2.12, "electronic_permittivity": 4.49, "refractive_index_at_589_nm": 2.18, "refractive_index_at_589_nm_by_polarisation": {"across c": 2.2, "along c": 2.13}, "birefringence_at_long_wavelengths": 0.067, "birefringence_at_589_nm": 0.075, "abbe_number": 26, "onset_of_direct_absorption_at_1_per_μm_eV": 4.84, "onset_above_band_gap_eV": 0.15, "onset_of_direct_absorption_at_10_per_μm_eV": 4.95, "direct_absorption_at_589_nm_per_μm": 0, "efficiency_of_an_ideal_solar_cell_0.5_μm_thick_by_direct_absorption_percent": 0.0}, "ground_state": {"method": "r²SCAN", "program": "dft", "energy_above_hull_meV_per_atom": 18, "magnetic_order": "none"}, "notes_on_the_results": {"notes": ["Every transition is moved up by 1.20 eV, which makes the least direct gap 4.81 eV, as in HSE06. The band gap in HSE06 is 4.68 eV, and without phonons nothing is absorbed between the two.", "The transition across r²SCAN's least direct gap, at Γ, is forbidden or nearly so: its Kane energy 2|p|²/m is under 0.01 eV. The first transition at that point whose mean Kane energy is 1 eV or more lies 0.75 eV higher.", "Up to 12 eV, the mean ε₂, smoothed, has peaks of 6.4 at 5.5 eV and 7.2 at 8.5 eV.", "The remaining notes are on the crystal's structure and ground state.", "The crystal's relaxation began in space group C2/c with 12 atoms in the primitive cell, and ended within 0.03 Å of the higher symmetry of space group I4_1/a.", "The crystal lies 18 meV per atom above another structure of this formula, one from the Materials Project in space group I4_1/amd.", "Another structure of this formula, a measured one (COD 2300278) in space group P2_1/c, lies 8 meV per atom below the crystal."]}, "run_times": {"this_property": ["HSE06 single point with band energies (12 atoms, 32 k-points, bands at 7 k-points): 14 s on 16 vCPUs (AMD EPYC).", "r²SCAN single point with independent-particle optics, 2 runs (12 atoms, 128 k-points): 12 s (1 k-point for the optics, 55 empty bands) and 2.1 min (70 empty bands) on 4 vCPUs (AMD EPYC).", "Together these used 13 vCPU-minutes."]}}